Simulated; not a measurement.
{"formula": "La3CuGeSe7", "space_group": "P6_3", "property": "point defect", "of": {"defect": "Sb on Ge's site"}, "method": {"name": "r²SCAN+rVV10 supercell at one k-point, searched from several starting structures in PBEsol, corrected for its size, and set against HSE06's band edges", "program": "VASP 6.6.1, with our DFT code for the band edges and the permittivity, and pydefect 0.10.1 for the correction"}, "notes": ["Charges from +1 to −1 were calculated, in a supercell of 48 atoms whose images lie 10.7 Å apart. There, at one mean-value k-point, away from Γ, VASP relaxed eleven defect structures with PBEsol, and then, with r²SCAN+rVV10, the best at each charge that the defect held. A relaxation stops, often at its first step in the second functional, once it is predicted to gain under 4 meV more in the first or 8 meV in the second, and that gain is counted. One that runs out of steps may have up to 50 meV left. The size correction (after Kumagai and Oba) uses a static permittivity of 15.0 to 16.9 by axis.", "Only the nearest neighbours are listed, so longer bonds may be left out.", "The remaining notes are on the crystal's structure and ground state.", "r²SCAN+rVV10 puts Cu's and Ag's filled d levels too high, so such a compound's gap is typically 0.6 to 1.1 eV too narrow, and can close."], "caution": "Some of these results are doubtful; see the notes after them.", "structure": {"cell": {"a": 10.718, "c": 6.154}, "sites": [["La", "6c", 0.1306, 0.3562, 0], ["Cu", "2a", 0, 0, 0.0274], ["Ge", "2b", "1/3", "2/3", 0.4147], ["Se", "2b", "1/3", "2/3", 0.7924], ["Se", "6c", 0.0926, 0.2524, 0.5165], ["Se", "6c", 0.1006, 0.5797, 0.2644]], "relaxed_in": "r²SCAN+rVV10", "starting_structure": "a measured one from the Crystallography Open Database"}, "values": {"host_band_gap_eV": 2.15, "stable_charges": [1, 0, -1], "transition_levels": [{"charges": "+1/0", "above_valence_band_eV": 1.11, "below_conduction_band_eV": 1.03}, {"charges": "0/-1", "above_valence_band_eV": 1.36, "below_conduction_band_eV": 0.79}], "formation_energy_with_fermi_level_at_valence_band_top_eV": {"+1": -0.43, "0": 0.69, "-1": 2.04}, "formation_energy_with_fermi_level_in_mid_gap_eV": 0.65, "growth_for_these_energies": {"favours_the_defect": "most", "chemical_potentials_from_elements_at_0_K_eV": {"Sb": 0.0, "Ge": -0.77}, "in_equilibrium_with": ["elemental Sb", "solid La₁₀Se₁₉ from the Materials Project", "solid Sb₂Se₃ from the Materials Project", "solid LaCuSe₂ from the Materials Project"]}, "unpaired_electrons": {"+1": 0, "0": 1, "-1": 0}, "capture_of_a_carrier": {"charge_before": 0, "captures": "hole", "zero_phonon_line_eV": 1.11, "relaxation_energy_eV": 0.29, "mean_phonon_energy_meV": 19, "huang_rhys_factor": 15.2, "classical_barrier_to_nonradiative_capture_eV": 0.57, "emission_peak_if_radiative_eV": 0.82, "emission_width_at_300_K_eV": 0.3}}, "ground_state": {"method": "r²SCAN+rVV10", "program": "our DFT code", "energy_above_hull_meV_per_atom": 0, "magnetic_order": "none"}, "notes_on_the_results": {"notes": ["Aligned by the mean electrostatic potential, HSE06's valence-band top lies 0.34 eV below r²SCAN+rVV10's, and its conduction-band bottom 0.27 eV above r²SCAN+rVV10's, whose gap is 1.54 eV with the supercell's settings. Unless it is said below, a deep level stays put while those edges move, so its depth changes by that edge's shift.", "At a charge of +1, it has 4 Se at 2.47 to 2.53 Å, where Ge had 4 Se at 2.32 to 2.37 Å. At a charge of 0, with one unpaired electron and 78% of the atoms' spin on four Se and one Sb, it has 4 Se at 2.55 to 2.61 Å, where Ge had 4 Se at 2.32 to 2.37 Å. At a charge of −1, it has 4 Se at 2.66 to 2.72 Å, where Ge had 4 Se at 2.32 to 2.37 Å.", "At a charge of 0 the defect can capture a hole from the valence-band top, which frees 1.11 eV. The atoms then move, by 2.4 amu^½ Å in mass-weighted distance, and give 0.29 eV to phonons, so the emission peaks at 0.82 eV. Of that relaxation, 0.08 eV is the correction for the cell's size, mostly for the ions' polarisation beyond it. The motion and its forces are only those within the cell. By the forces that set off that motion, the phonons' mean energy is 19 meV, and so the Huang–Rhys factor is 15. That makes the band 0.18 eV wide at half its height in the cold, and 0.30 eV at 300 K. The two states' parabolas cross 0.57 eV up, which is the classical barrier to capture without light. Any error in HSE06's gap passes into these energies. Stiff modes rule the phonons' mean energy, so the Huang–Rhys factor is a lower bound. In our tests in GaN, this method's emission peaks were 0.15 to 0.9 eV too low.", "Much of the conduction-band bottom lies on La, whose 4f levels r²SCAN+rVV10 misplaces, so the defect's levels are less sure than usual.", "With the Fermi level less than 0.43 eV above the valence-band top, or less than 0.10 eV below the conduction-band bottom, its energy is below zero, so it would form until it had pushed the Fermi level back."], "on_the_method": {"known_error": "Twenty donors' levels were 0.15 eV from measured ones on average, but the seven deeper than 0.1 eV were 0.4 off and the worst 1.4; formation energies were 0.5 eV off for Schottky and Frenkel pairs, nearly all in halides, and a like calculation of neutral oxygen vacancies was 0.8 eV off."}}, "run_times": {"this_property": ["Our DFT code, r²SCAN single point (24 atoms, 36 k-points): 44 s on 4 vCPUs (AMD EPYC).", "Our DFT code, r²SCAN single point (24 atoms, 96 k-points): 24 s on 16 vCPUs (AMD EPYC).", "Our DFT code, r²SCAN single point with band energies, 2 runs (24 atoms, 36 k-points): 26 s (bands at 18 k-points) and 40 s (bands at 38 k-points) on 16 vCPUs (AMD EPYC).", "Our DFT code, HSE06 single point with band energies (24 atoms, 36 k-points, bands at 4 k-points): 9.7 min on 32 vCPUs (AMD EPYC).", "Our DFT code, r²SCAN single point with band energies (24 atoms, 45 k-points, bands at 4 k-points): 46 s on 4 vCPUs (AMD EPYC).", "Our DFT code, r²SCAN DFPT Γ-point phonons, permittivity and Born charges with their ground state (24 atoms, 45 k-points, further k-points of its own for the field's response): 3.2 min on 16 vCPUs (AMD EPYC).", "pydefect, finite-size charge corrections, 12 runs: 2 to 3 s each on 4 vCPUs, summing to 25 s.", "Its runs, timed or not, include those on the perfect crystal, and any on an element, but not those behind its hull of competing phases."]}}